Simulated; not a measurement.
{"formula": "ScCu4Ga", "space_group": "F-43m", "property": "relaxed structure and formation energy", "method": {"name": "r²SCAN", "program": "dft", "known_error": "On alloys and other crystals with few anions or none in our tests, it missed measured formation enthalpies by 0.05 eV per atom and volumes by 1.5% on average. Its competing phases and elements may have used one too. Put on one zero, their energies agreed within 0.13 meV per atom in nine of ten, but about one magnetic run in fifty ended in another state."}, "notes": ["A learned potential took the relaxation's first steps, and DFT finished it. No distortion of lower symmetry was looked for, except any that an order of spins or orbitals brings, so the crystal may be unstable against one.", "The hull is built from a list of measured and predicted phases of these elements, in the same method. Most of those were relaxed by a learned potential and then loosely by DFT, which in a few left the potential's cell as it was.", "In our tests the cohesive energies of 22 transition metals missed by 0.4 eV per atom on average, and a compound carries its elements' errors in proportion.", "The states at the Fermi level are averaged over about 0.1 eV.", "The formation energy is relative to hcp Sc (ferromagnetic in r²SCAN, unlike the real metal; the moments lower it by about 40 meV per atom), fcc Cu and α-Ga.", "Our list of phases has no other structure of this formula, so none was compared."], "structure": {"cell": {"a": 6.88}, "sites": [["Sc", "4a", 0, 0, 0], ["Cu", "16e", 0.6248, 0.6248, 0.6248], ["Ga", "4c", 0.25, 0.25, 0.25]], "relaxed_in": "r²SCAN", "before_relaxation": {"source": "a calculated one from the Alexandria database", "space_group": "F-43m", "cell": {"a": 6.966}, "sites": [["Sc", "4a", 0, 0, 0], ["Cu", "16e", 0.6248, 0.6248, 0.6248], ["Ga", "4c", 0.25, 0.25, 0.25]]}}, "values": {"formation_energy_eV_per_atom": -0.28, "energy_above_hull_meV_per_atom": 0, "cohesive_energy_eV_per_atom": 4.02, "band_gap_eV": 0.0, "states_at_fermi_level_per_eV_per_atom": 0.05, "unenhanced_sommerfeld_coefficient_mJ_per_K2_per_mol_of_atoms": 0.13, "density_g_per_cm3": 7.52, "volume_Å3_per_atom": 13.57, "magnetic_order": "none", "dimensions_of_bonding": 3, "is_polar": false, "nearest_neighbours_Å": {"Cu–Cu": 2.43, "Cu–Ga": 2.85, "Sc–Cu": 2.85}, "neighbours": {"Sc": "12 Cu at 2.85 Å and 4 Ga at 2.98 Å", "Cu": "6 Cu (3 at 2.43 and 3 at 2.44 Å), 3 Ga at 2.85 Å and 3 Sc at 2.85 Å [icosahedron]", "Ga": "12 Cu at 2.85 Å and 4 Sc at 2.98 Å"}, "lowest_mixture_of_other_formulas": [{"formula": "ScCuGa", "space_group": "Imm2", "share_of_atoms": 0.5, "formation_energy_eV_per_atom": -0.561, "structure_is_from": "Alexandria"}, {"formula": "Cu", "share_of_atoms": 0.5}], "energy_above_that_mixture_meV_per_atom": 0}, "notes_on_the_results": {"notes": ["The relaxed crystal is itself among the listed phases, one built by analogy with a form of ScCu₄In.", "No lower state came from starting with parallel spins.", "It has no gap, as the valence and conduction bands overlap, by at least 0.24 eV."]}, "run_times": {"relaxation_and_ground_state": ["The learned potential PET-MAD, first guess at the structure, which DFT may not use (6 atoms): 11 s on 4 vCPUs (Intel Xeon).", "r²SCAN single point, 5 runs (6 atoms): from 6 s (7×7×7 k-mesh, light settings) to 12 s (10×10×10 k-mesh) on 4 vCPUs (AMD EPYC), summing to 45 s.", "r²SCAN relaxation (6 atoms, 8×8×8 k-mesh, 4 steps): 11 s on 4 vCPUs (AMD EPYC).", "r²SCAN single point with band energies, 3 runs (6 atoms, 8×8×8 k-mesh): from 9 s (bands at 22 k-points) to 22 s (bands at 298 k-points) on 4 vCPUs (AMD EPYC), summing to 44 s.", "Together these used 7.4 vCPU-minutes."]}}